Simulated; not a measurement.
{"material": "amorphous Zn₅₂In₃₃Si₁₅ oxide", "family": "amorphous oxide semiconductors", "design": {"base": "Zn", "second": "Si", "second_percent": 15, "third": "In", "third_percent": 33, "fourth": null, "fourth_percent": 0}, "nominal_atomic_percent": {"In": 14.25, "O": 56.8, "Si": 6.48, "Zn": 22.46}, "method": "One cell of this glass, which learned potentials quenched from the melt and DFT then relaxed. One cell's values scatter about the glass's. Springs kept the hot anions from pairing. So fast a quench leaves more disorder than a real glass has, and the composition may really crystallise or unmix. VASP then calculated the cells in r²SCAN+rVV10 at one k-point, without spin. A cell counts as relaxed if no force is over 0.15 eV/Å. A learned potential proposes how the ions follow a strain or a field, and directions in which it slides are pinned. That can leave one cell's modulus a fifth too high. The moduli are Voigt's averages, an upper bound. Neighbours are counted within 1.32 times the cation's usual distance to its three nearest anions, and their means are over the cations. The mean bond length averages each kind of bond's median. The formation energy is from the elements' crystals and molecules, whose runs had their own cutoff and k-meshes, with no correction. The electrons' responses are plain r²SCAN's. ε∞ is from our DFT code, by perturbation theory on a 3×3×3 mesh, with the cells as VASP had relaxed them. The ions' part of κ is VASP's, with Born charges from a finite field at one k-point. The spectrum is VASP's, of independent electrons on a 3×3×3 mesh, with the empty bands raised by HSE06's shift. Tauc's line is fitted where α is 30,000 to 200,000 per cm, and no gap is given where it ends well below the cells' lowest transitions. The index is at 633 nm, from our DFT code's ε∞, with that spectrum's dispersion.", "check_against_measurements": {"summary": "Against measurements on dense films and bulk glasses of oxides and oxynitrides, this method's mean error, and its root-mean-square error in a change, were: density 1% low and 5% (45 cases); Young's modulus 18% low and 21% (29 cases); index 1% high and 3% (34 cases); dielectric constant κ 3% low and 37% (76 cases); Tauc gap 13% low and 23% (31 cases, and 1 with no value). Over amorphous materials of all sorts, they were 1% high and 2% for 50 bond lengths, and 1% high and 13% for 53 coordination numbers. No formation energy or thermal conductivity was compared. Those cases had ε∞ from VASP's finite field at one k-point, so the index and κ with our DFT code's ε∞ haven't been compared with measurements.", "properties": {"density": {"bar": "met", "least_change_taken_as_resolved": "12%"}, "Young's modulus": {"bar": "missed, with an error in a change of 21% (23% among films), against a bar of 11% and 64% for predicting no change", "least_change_taken_as_resolved": "26%"}, "refractive index": {"bar": "missed, with an error in a change of 4.1% among films, against a bar of 3.5% and 19% for predicting no change", "least_change_taken_as_resolved": "7%"}, "dielectric constant κ": {"bar": "missed, with an error in a change of 37% (45% among films), against a bar of 15% and 90% for predicting no change", "least_change_taken_as_resolved": "57%"}, "mean bond length": {"bar": "missed, with an error in a change of 2.7% among films, against a bar of 2% and 22% for predicting no change", "least_change_taken_as_resolved": "4%"}, "mean coordination number": {"bar": "missed, with an error in a change of 13% (15% among films), against a bar of 10% and 69% for predicting no change", "least_change_taken_as_resolved": "17%"}}}, "atoms_in_the_cell": {"In": 14, "O": 55, "Si": 6, "Zn": 22}, "density_g_per_cm3": 5.575, "youngs_modulus_gpa": 85.558, "mean_coordination": 4.69, "mean_bond_length_angstrom": 2.018, "formation_energy_ev_per_atom": -1.893, "static_dielectric_constant": 14.212, "refractive_index": 2.01, "bulk_modulus_gpa": 90.851, "shear_modulus_gpa": 31.852, "electronic_dielectric_constant": 3.865, "hse06_gap_between_levels_at_gamma_ev": 2.477, "failures": [], "structure_from_the_learned_potential": {"cubic_cell_side_angstrom": 10.718, "positions_angstrom": {"In": [[9.65, 5.909, 6.555], [9.98, 6.705, 3.222], [9.673, 4.795, 0.581], [2.387, 0.363, 7.521], [4.009, 4.872, 6.742], [1.96, 1.69, 4.223], [6.472, 6.963, 6.5], [2.237, 9.403, 2.415], [8.814, 0.771, 8.356], [7.601, 0.904, 4.992], [7.257, 3.75, 7.248], [6.626, 5.912, 9.506], [6.692, 2.148, 10.38], [3.794, 3.355, 9.49]], "O": [[9.296, 3.844, 6.424], [8.488, 8.043, 2.677], [8.779, 9.858, 4.448], [7.432, 0.156, 9.74], [10.507, 1.72, 7.475], [6.126, 7.788, 8.494], [0.364, 6.521, 7.925], [0.369, 5.799, 1.72], [8.468, 7.636, 5.883], [3.064, 7.758, 1.391], [0.331, 4.424, 9.646], [5.314, 4.582, 8.435], [1.84, 6.651, 9.973], [3.949, 2.127, 0.459], [8.378, 5.223, 2.948], [3.282, 5.119, 4.79], [10.343, 9.994, 9.159], [2.234, 0.084, 5.5], [0.148, 1.419, 10.616], [6.12, 4.811, 5.687], [1.038, 3.05, 5.582], [3.94, 2.078, 3.543], [0.918, 0.49, 2.82], [8.113, 2.761, 8.953], [2.29, 9.063, 8.076], [8.222, 10.145, 6.872], [5.971, 7.319, 4.406], [6.17, 4.112, 0.252], [0.174, 5.958, 4.914], [7.825, 5.743, 7.676], [3.193, 8.656, 4.355], [6.665, 8.953, 0.851], [4.3, 9.418, 9.867], [5.648, 6.523, 0.718], [4.285, 2.667, 6.462], [5.182, 1.807, 8.847], [3.605, 4.746, 0.768], [4.57, 0.03, 6.968], [1.586, 9.921, 0.28], [2.481, 4.704, 8.258], [8.425, 6.211, 10.526], [5.321, 4.747, 2.773], [6.803, 2.527, 3.999], [1.497, 3.281, 2.801], [6.835, 1.278, 1.536], [9.72, 10.074, 1.045], [4.319, 7.034, 6.658], [4.064, 10.293, 1.894], [6.006, 10.379, 4.208], [2.374, 1.837, 8.87], [9.277, 2.984, 1.427], [6.74, 1.704, 6.763], [10.629, 9.02, 6.315], [9.558, 1.684, 4.947], [0.586, 8.469, 3.381]], "Si": [[9.067, 9.166, 5.913], [1.266, 5.579, 8.928], [10.27, 2.579, 6.066], [5.178, 1.542, 7.243], [5.193, 5.025, 1.2], [0.103, 10.516, 10.64]], "Zn": [[6.318, 9.348, 9.595], [3.982, 6.932, 4.607], [4.828, 8.506, 1.153], [5.089, 3.414, 4.441], [0.594, 2.566, 9.107], [4.19, 8.429, 8.01], [1.443, 4.632, 4.341], [10.044, 9.886, 2.961], [3.637, 0.317, 0.064], [7.68, 7.319, 1.141], [3.218, 3.06, 1.943], [5.325, 0.904, 2.679], [2.561, 8.426, 10.147], [0.428, 8.507, 8.147], [1.422, 8.915, 5.138], [7.849, 10.481, 0.968], [0.204, 2.083, 1.81], [6.756, 5.619, 3.831], [8.034, 3.242, 2.811], [7.013, 8.789, 3.654], [2.147, 6.089, 1.155], [4.274, 10.099, 5.071]]}}, "structure_relaxed_by_dft": {"cubic_cell_side_angstrom": 10.684, "positions_angstrom": {"In": [[9.61, 5.877, 6.533], [9.945, 6.68, 3.209], [9.593, 4.795, 0.59], [2.302, 0.391, 7.493], [3.988, 4.872, 6.727], [1.947, 1.68, 4.188], [6.446, 6.957, 6.469], [2.216, 9.362, 2.402], [8.793, 0.768, 8.353], [7.571, 0.933, 4.954], [7.233, 3.721, 7.213], [6.616, 5.921, 9.459], [6.661, 2.145, 10.373], [3.805, 3.348, 9.476]], "O": [[9.297, 3.798, 6.451], [8.484, 8.042, 2.685], [8.725, 9.849, 4.448], [7.414, 0.176, 9.766], [10.556, 1.671, 7.468], [6.13, 7.796, 8.456], [0.368, 6.477, 7.893], [0.365, 5.77, 1.708], [8.44, 7.608, 5.855], [3.051, 7.708, 1.404], [0.327, 4.401, 9.643], [5.286, 4.58, 8.423], [1.882, 6.604, 9.918], [4.09, 2.127, 0.491], [8.339, 5.215, 2.823], [3.286, 5.09, 4.758], [10.271, 9.925, 9.134], [2.213, 0.093, 5.483], [0.117, 1.385, 10.574], [6.088, 4.818, 5.683], [1.07, 3.04, 5.569], [3.937, 2.052, 3.549], [0.907, 0.475, 2.802], [8.091, 2.745, 8.923], [2.258, 9.052, 8.04], [8.18, 10.104, 6.89], [5.963, 7.287, 4.369], [6.227, 4.135, 0.258], [0.152, 5.904, 4.888], [7.799, 5.715, 7.643], [3.19, 8.643, 4.323], [6.634, 8.962, 0.922], [4.286, 9.398, 9.816], [5.64, 6.534, 0.705], [4.234, 2.644, 6.472], [5.182, 1.793, 8.827], [3.621, 4.722, 0.714], [4.528, 0.007, 6.96], [1.572, 9.864, 0.269], [2.449, 4.621, 8.214], [8.416, 6.252, 10.457], [5.291, 4.731, 2.753], [6.839, 2.646, 4.094], [1.506, 3.265, 2.756], [6.863, 1.359, 1.621], [9.68, 10.013, 1.061], [4.29, 7.031, 6.636], [4.0, 10.277, 1.819], [5.973, 10.383, 4.169], [2.411, 1.73, 8.997], [9.225, 2.95, 1.361], [6.706, 1.68, 6.737], [10.589, 8.996, 6.299], [9.561, 1.642, 4.959], [0.586, 8.419, 3.389]], "Si": [[9.023, 9.145, 5.906], [1.263, 5.534, 8.897], [10.279, 2.549, 6.064], [5.148, 1.515, 7.228], [5.199, 5.028, 1.179], [0.082, 10.447, 10.608]], "Zn": [[6.308, 9.331, 9.596], [3.975, 6.916, 4.564], [4.794, 8.49, 1.136], [5.052, 3.416, 4.428], [0.62, 2.556, 9.116], [4.186, 8.47, 7.953], [1.446, 4.614, 4.293], [9.998, 9.831, 2.975], [3.529, 0.371, 10.654], [7.669, 7.316, 1.149], [3.251, 3.058, 1.936], [5.255, 0.875, 2.598], [2.568, 8.382, 10.095], [0.409, 8.453, 8.131], [1.423, 8.889, 5.136], [7.825, 10.481, 1.03], [0.181, 2.068, 1.798], [6.76, 5.568, 3.817], [7.913, 3.183, 2.683], [6.963, 8.779, 3.609], [2.143, 6.042, 1.151], [4.25, 10.099, 5.045]]}}, "run_times": ["r²SCAN response to a field in our DFT code, 4 runs (97 to 100 atoms): 25 to 29 s each on one H100."]}